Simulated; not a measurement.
{"formula": "Ca4As3", "space_group": "Pbam", "property": "orbital make-up of the electronic states", "method": {"name": "r²SCAN+rVV10, with Löwdin's projections of the states", "program": "our DFT code", "known_error": "In our tests on 61 crystals, our DFT code and VASP agreed within 0.05 eV on a centre and 1 point on a share nine times in ten, but another choice of orbitals often changes a share by 10 to 60% of itself, and typically moves a centre by 0.1 eV, or by 0.3 for an early metal's d and 0.7 for a metal's p."}, "notes": ["Our DFT code projects the states on free atoms' orbitals, made orthogonal by Löwdin's method, and our own script averages over energy, so counts and shares are approximate.", "A shell's centre is the mean energy of the middle 80% of its filled states, over all its element's atoms, and its marks are the means around their 10% and 90% points. Its count includes its share of the bonds, so a formally empty shell has one too.", "Energies are from the valence-band top, and states are counted down to −17 eV. A shell may have gaps between its marks, so its centre is a mean and needn't be a level. Weight in a distant band can pull a mark far out, and the centre too.", "The shares of the highest filled and the lowest empty state are means over any states that are degenerate with them. Those within 0.3 eV can differ, since a flatter band nearby can outweigh that state.", "The rest of the states lies in shells that aren't named, such as most elements' outer s, or in no orbital, as between the atoms. Most metals' empty p shells aren't projected on, so their neighbours' counts and shares take in part of that weight.", "The empty d shell of Ca is projected on for the shares, and not for the counts.", "The d shell of Ca is wide enough to take in part of the neighbours' states, so its weight in the filled states can be too high."], "caution": "The crystal's structure or ground state is in some doubt; see the notes after the results.", "structure": {"cell": {"a": 11.48, "b": 12.018, "c": 10.346}, "sites": [["Ca", "4e", 0, 0, 0.1852], ["Ca", "4g", 0.1014, 0.2929, 0], ["Ca", "4g", 0.2261, 0.5766, 0], ["Ca", "4h", 0.1247, 0.1365, 0.5], ["Ca", "8i", 0.0938, 0.7357, 0.2725], ["Ca", "8i", 0.1762, 0.4338, 0.3235], ["As", "4f", 0, 0.5, 0.1218], ["As", "4g", 0.1394, 0.8571, 0], ["As", "4h", 0.0388, 0.5975, 0.5], ["As", "4h", 0.1354, 0.8864, 0.5], ["As", "8i", 0.1631, 0.1763, 0.2335]], "relaxed_in": "r²SCAN+rVV10", "starting_structure": "a measured one from the Crystallography Open Database"}, "values": {"filled_shells": {"As 4s": {"electrons_per_atom": 1.8, "centre_eV": -9.67, "lower_mark_eV": -11.5, "upper_mark_eV": -8.3}, "As 4p": {"electrons_per_atom": 4.8, "centre_eV": -1.66, "lower_mark_eV": -3.3, "upper_mark_eV": -0.5}}, "shares_within_0.3_eV_of_the_valence_band_top_percent": {"As 4p": 75, "Ca 3d": 22, "As 4s": 1, "the rest": 3}, "shares_within_0.3_eV_of_the_conduction_band_bottom_percent": {"As 4p": 43, "Ca 3d": 41, "As 4s": 7, "the rest": 9}, "shares_of_the_highest_filled_state_percent": {"As 4p": 82, "Ca 3d": 15, "the rest": 4}, "shares_of_the_lowest_empty_state_percent": {"Ca 3d": 42, "As 4p": 41, "As 4s": 8, "the rest": 10}}, "ground_state": {"method": "r²SCAN+rVV10", "program": "our DFT code", "energy_above_hull_meV_per_atom": 0, "magnetic_order": "none"}, "notes_on_the_results": {"notes": ["The remaining notes are on the crystal's structure and ground state.", "An estimate puts this formula's other structure higher. It rests on a stored DFT result in ABINIT's r²SCAN, shifted by a fit to the scale of our DFT code's r²SCAN+rVV10. Only the shift depends on a structure that a learned potential relaxed.", "At its size, the gap in r²SCAN+rVV10 is typically 20 to 40% too narrow, by our tests, and can be under half the real one."]}, "run_times": {"this_property": ["Our DFT code, r²SCAN+rVV10 single point with density of states, 2 runs (56 atoms, 3×3×3 k-mesh, 150-point k-mesh for the density of states): 7.6 to 7.8 min each on 16 vCPUs (AMD EPYC).", "Of these, the runs added for the analysis of the shells (methods run: r²SCAN+rVV10) used 2.1 vCPU-hours.", "Of these, the runs added for the analysis of the band edges (methods run: r²SCAN+rVV10) used 2.0 vCPU-hours.", "A calculation may also rest on runs that weren't added for it."]}}